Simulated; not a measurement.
{"formula": "BaO", "space_group": "P6_3/mmc", "property": "point defect", "of": {"defect": "La on Ba's site"}, "method": {"name": "r²SCAN supercell at one k-point, searched from several starting structures in PBEsol, relaxed in VASP, given its energies by single points in our DFT code, corrected for its size, and set against HSE06's band edges", "program": "VASP 6.6.1 for the supercells' structures, with our DFT code for their energies, our DFT code for the band edges and the permittivity, and pydefect 0.10.1 for the correction", "known_error": "Twenty donors' levels were 0.15 eV from measured ones on average, but the seven deeper than 0.1 eV were 0.4 off and the worst 1.4; formation energies were 0.5 eV off for Schottky and Frenkel pairs, nearly all in halides, and a like calculation of neutral oxygen vacancies was 0.8 eV off. All those tests but the oxygen vacancies' had VASP's energies for the supercells, and not our DFT code's. The cells weren't relaxed again in our DFT code, which would usually change the energies only slightly."}, "notes": ["Charges from +2 to −1 were calculated, in a supercell of 48 atoms whose images lie 10.1 Å apart. There, at one mean-value k-point, away from Γ, VASP relaxed nine defect structures with PBEsol, and then, with r²SCAN, the best at each charge that the defect held. A relaxation stops, often at its first step in the second functional, once it is predicted to gain under 4 meV more in the first or 8 meV in the second, and that gain is counted. One that runs out of steps may have up to 50 meV left. The size correction (after Kumagai and Oba) uses a static permittivity of 16 to 38 by axis.", "The remaining notes are on the crystal's structure and ground state.", "A real form can lie above another if it is made at high pressure or temperature. DFT can also misrank two forms, as r²SCAN puts rutile above anatase, and hcp Co above bcc.", "The gap in r²SCAN is typically 20 to 30% too narrow, by our tests."], "caution": "Some of these results are doubtful; see the notes after them.", "structure": {"cell": {"a": 3.787, "c": 6.616}, "sites": [["Ba", "2c", "1/3", "2/3", 0.25], ["O", "2a", 0, 0, 0]], "relaxed_in": "r²SCAN", "starting_structure": "a calculated one from the Materials Project"}, "values": {"host_band_gap_eV": 3.81, "stable_charges": [1, 0], "further_charges_may_be_stable": true, "transition_levels": [{"charges": "+1/0", "above_valence_band_eV": 3.79, "below_conduction_band_eV": 0.02, "kind": "shallow donor"}], "formation_energy_with_fermi_level_at_valence_band_top_eV": {"+2": -2.81, "+1": -3.05, "0": 0.74}, "formation_energy_with_fermi_level_in_mid_gap_eV": -1.14, "growth_for_these_energies": {"favours_the_defect": "most", "chemical_potentials_from_elements_at_0_K_eV": {"La": -1.19, "Ba": -0.1}, "in_equilibrium_with": ["solid Ba₅LaO₆ (structure by analogy)"]}}, "ground_state": {"method": "r²SCAN", "program": "our DFT code", "energy_above_hull_meV_per_atom": 15, "magnetic_order": "none"}, "notes_on_the_results": {"notes": ["Aligned by the mean electrostatic potential, HSE06's valence-band top lies 0.70 eV below r²SCAN's, and its conduction-band bottom 0.34 eV above r²SCAN's, whose gap is 2.77 eV with the supercell's settings. Unless it is said below, a deep level stays put while those edges move, so its depth changes by that edge's shift.", "The formation energies and levels are from single points in our DFT code with r²SCAN, at the same k-point, on the structures that VASP relaxed: the perfect cell's and the defect's at charges of +2 and +1. The elements' energies are our DFT code's too, as the chemical potentials are. The structures, the spins, the orbitals that decide which states count and the band masses are VASP's. So are r²SCAN's own gap and band edges above.", "The level (+1/0) is shallow: no deeper state of its electron was found by a search that began in PBEsol, and a hydrogen-like model with a calculated band mass of 0.53 free-electron masses binds it by roughly 0.016 eV.", "At a charge of +1, it has 6 O at 2.50 Å, where Ba had 6 O at 2.74 Å.", "Where La has a partly filled d or f shell, its levels are less sure, since r²SCAN misplaces such a shell. At a charge of −1 each of the search's usual starting structures that settled in PBEsol left the extra electrons in its conduction band, which lies too low, or just below it, in an orbital that reaches far from the defect. In the perfect supercell, the best of nine other k-points puts the lowest empty level 0.44 eV higher than the usual one does. So three distorted starting structures were relaxed again at that k-point, whose total energies can't be set against the usual one's. None gave a settled structure with those electrons localised below the usual k-point's conduction band. A DX centre isn't ruled out.", "O₂ is taken as no richer than at 1000 K and 1 bar, and all else is at 0 K. With the Fermi level less than 3.05 eV above the valence-band top its energy is below zero, so it would form until it had pushed the Fermi level back.", "At a charge of +2, where it isn't stable, the last carriers may be the band's own, which only so small a cell holds near the defect. Only the nearest neighbours are listed, so longer bonds may be left out. HSE06 often makes so wide a gap too narrow, by a few tenths of an eV or, in the widest, by over 2 eV, so levels may lie further from one edge or both than is given, and one just inside the true gap may be missed. The edges' error also passes into the formation energies of charged states, and of those with a shallow or localised carrier.", "The remaining notes are on the crystal's structure and ground state.", "The crystal lies 15 meV per atom above another structure of this formula, a measured one (COD 9008599) in space group Fm-3m."]}, "run_times": {"this_property": ["Our DFT code, r²SCAN single point, 4 runs: from 4 s (4 atoms, 144 k-points) to 49 s (48 atoms, 1 k-point, charged cell) on 4 vCPUs (Intel Xeon), summing to 89 s.", "Our DFT code, HSE06 single point with band energies (4 atoms, 144 k-points, bands at 1 k-point): 7 s on 16 vCPUs (AMD EPYC).", "Our DFT code, r²SCAN single point with band energies (4 atoms, 320 k-points, bands at 4 k-points): 7 s on 4 vCPUs (Intel Xeon Platinum 8259CL).", "Our DFT code, r²SCAN DFPT Γ-point phonons, permittivity and Born charges with their ground state (4 atoms, 196 k-points, 196-point k-mesh for the density and further k-points of its own for the field's response): 15 s on 4 vCPUs (Intel Xeon 6975P-C).", "pydefect, finite-size charge corrections, 9 runs: 2 to 3 s each on 4 vCPUs (AMD EPYC), summing to 19 s.", "Its runs, timed or not, include those on the perfect crystal, and any on an element, but not those behind its hull of competing phases."]}}